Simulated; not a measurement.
{"formula": "La8RuRh2", "space_group": "C2/m", "property": "optical response and colour of a metal", "method": {"name": "r²SCAN", "program": "dft", "known_error": "In our tests on 21 metals, its reflectance near 633 nm missed the measured one by 4 percentage points in the median, but by 19 to 28 in copper, TiN and AuAl₂, and in an earlier test by 38 in VN."}, "notes": ["The spectrum is that of independent particles, without local fields or spin–orbit coupling. The free electrons' damping isn't calculated, but taken as 0.1 eV. The transitions between bands are smeared by 0.1 eV, and their lifetimes, which would smooth peaks and dips, are left out.", "A reflectance is a flat surface's at normal incidence, and the colour is that of its mirror reflection in daylight. They and ε are means over polarisations. The film is free-standing and has that mean ε, and the sunlight is AM1.5G. The sphere is far smaller than the wavelength, and a value for a range is a mean over photon energy. The dip is the lowest clear local minimum from 390 to 750 nm, and its place is only rough.", "r²SCAN misplaces the f levels of La, so the transitions from or to them are unreliable.", "The lowest plasmon is taken as the first energy at which ε₁ rises through zero with an ε₂ under 2, or under 5 if that zero is sharp. The strongest peak of energy loss can lie far higher. Over 8 eV ε₁ often grazes zero, so the plasmon can be many eV wide, and another zero could have counted. Its energy hasn't been tested against measurement."], "structure": {"cell": {"a": 13.024, "b": 8.655, "c": 6.779, "beta": 105.87}, "sites": [["La", "4i", 0.1325, 0, 0.75], ["La", "4i", 0.4118, 0, 0.2382], ["La", "8j", 0.1422, 0.2173, 0.2531], ["Ru", "2a", 0, 0, 0], ["Rh", "4i", 0.2948, 0, 0.5292]], "relaxed_in": "r²SCAN", "starting_structure": "a calculated one from the Alexandria database"}, "values": {"unscreened_plasma_energy_of_free_electrons_eV": 2.1, "least_unscreened_plasma_energy_over_polarisations_eV": 1.89, "polarisation_of_plasmon_and_onset": "in the direction in which the crystal conducts best", "lowest_plasmon_eV": 10.18, "interband_onset_eV": null, "reflectance_percent": {"450 nm": 51, "550 nm": 55, "633 nm": 58, "650 nm": 59}, "permittivity_at_633_nm": {"ε1": -5.2, "ε2": 18}, "dip_in_reflectance": {"wavelength_nm": 400, "reflectance_percent": 47}, "interband_ε2": {"0.5 eV": 81, "0.75 eV": 55, "1 eV": 40, "1.25 eV": 31, "1.5 eV": 27, "2 eV": 18, "3 eV": 11, "5 eV": 5.5}, "plasmonic_quality_−ε1/ε2_at_633_nm": 0.28, "colour_CIELAB": {"L*": 79, "a*": 1, "b*": 4, "C*": 4}, "sunlight_absorbed_by_an_opaque_piece_percent": 40, "daylight_through_a_10_nm_film_percent": 28, "width_of_hyperbolic_range_eV": 0.0, "absorption_of_a_small_sphere_in_water_um2_per_um3": {"400 to 700 nm": 19, "700 to 1350 nm": 5.1}, "mean_interband_ε2_from_800_to_2500_nm": 43}, "ground_state": {"method": "r²SCAN", "program": "dft", "energy_above_hull_meV_per_atom": 70, "magnetic_order": "none"}, "notes_on_the_results": {"notes": ["The free electrons' plasma energy is 2.10 eV (2.3 perpendicular to the ab plane, 2.1 along a and 1.9 along b). The plasmon is given for light polarised in the direction in which the crystal conducts best. With the transitions between bands, the lowest plasmon lies at 10.18 eV, where that polarisation's ε₁ rises through zero and ε₂, with the free electrons' part, is 0.55.", "For light polarised in the direction in which the crystal conducts best, the ε₂ of the transitions between bands is already over 1 at 0.3 eV, the lowest energy that is looked at, so no onset is given. A clear window, in which it stays under 1 just above the plasmon, is looked for only where the plasmon lies under 5 eV.", "At 633 nm, depending on the polarisation, the reflectance runs from 54 to 63%, a contrast of 9 points.", "The absorption of a small sphere of it in water has no strong, clear peak between 0.5 and 5 eV, but rises to 98 μm² per μm³ by 5 eV. The sphere's plasmon needs ε₁ near −3.5 and a small ε₂.", "From 0.3 eV, the lowest energy that is looked at, to 0.96 eV, ε₁ is negative for one polarisation and positive for another. But to count as hyperbolic it has to be larger in size than ε₂ in both, and no such range is 0.05 eV wide. Within that stretch it comes nearest at 0.30 eV, where ε is −24 + 142i at 6° from c and 5.9 + 134i along b."]}, "run_times": {"this_property": ["r²SCAN single point with independent-particle optics (11 atoms, 175 k-points, 279 bands, k·p interpolation between the k-points): 1.9 min on 16 vCPUs (AMD EPYC)."]}}